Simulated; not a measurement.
{"formula": "Y8CuTe4Se3", "space_group": "R-3m", "property": "optical response and colour of a metal", "method": {"name": "r²SCAN+rVV10", "program": "dft", "known_error": "In our tests on 21 metals, its reflectance near 633 nm missed the measured one by 4 percentage points in the median, but by 19 to 28 in copper, TiN and AuAl₂, and in an earlier test by 38 in VN."}, "notes": ["The spectrum is that of independent particles, without local fields or spin–orbit coupling. The free electrons' damping isn't calculated, but taken as 0.1 eV. The transitions between bands are smeared by 0.1 eV, and their lifetimes, which would smooth peaks and dips, are left out.", "A reflectance is a flat surface's at normal incidence, and the colour is that of its mirror reflection in daylight. They and ε are means over polarisations. The film is free-standing and has that mean ε, and the sunlight is AM1.5G. The sphere is far smaller than the wavelength, and a value for a range is a mean over photon energy. The dip is the lowest clear local minimum from 390 to 750 nm, and its place is only rough.", "The lowest plasmon is taken as the first energy at which ε₁ rises through zero with an ε₂ under 2, or under 5 if that zero is sharp. The strongest peak of energy loss can lie far higher. Over 8 eV ε₁ often grazes zero, so the plasmon can be many eV wide, and another zero could have counted. Its energy hasn't been tested against measurement."], "structure": {"cell": {"a": 8.351, "c": 21.004}, "sites": [["Y", "6c", 0, 0, 0.2591], ["Y", "18h", 0.1581, 0.8419, 0.0723], ["Cu", "3a", 0, 0, 0], ["Te", "3b", 0, 0, 0.5], ["Te", "9d", 0.5, 0, 0.5], ["Se", "9e", 0.5, 0, 0]], "relaxed_in": "r²SCAN+rVV10", "starting_structure": "a calculated one from the Alexandria database"}, "values": {"unscreened_plasma_energy_of_free_electrons_eV": 2.56, "least_unscreened_plasma_energy_over_polarisations_eV": 2.34, "polarisation_of_plasmon_and_onset": "across c", "lowest_plasmon_eV": 15.93, "interband_onset_eV": null, "reflectance_percent": {"450 nm": 23, "550 nm": 22, "633 nm": 33, "650 nm": 36}, "permittivity_at_633_nm": {"ε1": -0.26, "ε2": 5.3}, "dip_in_reflectance": {"wavelength_nm": 510, "reflectance_percent": 21}, "interband_ε2": {"0.5 eV": 40, "0.75 eV": 35, "1 eV": 21, "1.25 eV": 13, "1.5 eV": 8.5, "2 eV": 5.0, "3 eV": 5.1, "5 eV": 8.7}, "plasmonic_quality_−ε1/ε2_at_633_nm": 0.05, "colour_CIELAB": {"L*": 56, "a*": 11, "b*": 2, "C*": 11}, "sunlight_absorbed_by_an_opaque_piece_percent": 56, "daylight_through_a_10_nm_film_percent": 63, "width_of_hyperbolic_range_eV": 0.0, "absorption_of_a_small_sphere_in_water_um2_per_um3": {"400 to 700 nm": 21, "700 to 1350 nm": 13}, "mean_interband_ε2_from_800_to_2500_nm": 23}, "ground_state": {"method": "r²SCAN+rVV10", "program": "dft", "energy_above_hull_meV_per_atom": 15, "magnetic_order": "none"}, "notes_on_the_results": {"notes": ["The free electrons' plasma energy is 2.56 eV (2.7 across c and 2.3 along c). The plasmon is given for light polarised across c, where the crystal conducts best. That polarisation's ε₁ first rises through zero at 2.02 eV, but with an ε₂ of 4.5 that is too damped to count as a plasmon. With such a loss a zero counts only if its width is under a fifth of its energy, and this one's width is 1.08 eV. The lowest zero that is sharp, or has little loss, is the plasmon at 15.93 eV.", "Up to 8 eV, the mean ε₂ of the transitions between bands has a local peak of 9.3 at 4.8 eV. For light polarised across c, the ε₂ of the transitions between bands is already over 1 at 0.3 eV, the lowest energy that is looked at, so no onset is given. A clear window, in which it stays under 1 just above the plasmon, is looked for only where the plasmon lies under 5 eV.", "At 633 nm, by axis, ε is −0.46 + 4.8i across c and 0.15 + 6.4i along c.", "Between 0.5 and 5 eV, a small sphere of it in water absorbs with its most prominent peak at 1.92 eV, where its cross-section for each volume is 29 μm² per μm³ and ε is −0.78 + 5.0i for the polarisation that absorbs most. By 5 eV that cross-section has risen further, to 39. The sphere's plasmon needs ε₁ near −3.5 and a small ε₂.", "From 6.80 eV to 7.10 eV, ε₁ is negative for one polarisation and positive for another, and that is the widest of several such stretches. But to count as hyperbolic it has to be larger in size than ε₂ in both, and no such range is 0.05 eV wide. Within that stretch it comes nearest at 6.96 eV, where ε is 0.27 + 6.3i across c and −0.95 + 6.5i along c."]}, "run_times": {"this_property": ["r²SCAN+rVV10 single point with independent-particle optics (16 atoms, 162 k-points, 81-point k-mesh for the optics, 267 bands, k·p interpolation between the k-points): 70 s on 16 vCPUs (Intel Xeon)."]}}